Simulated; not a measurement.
{"formula": "Zn2P2O7", "space_group": "C2/c", "property": "Bader charges", "method": {"name": "r²SCAN, with Bader's analysis of the density", "program": "our DFT code", "known_error": "In our tests on over 100 crystals, our DFT code's and VASP's mean charges of an element differed by 0.01 e in the median, and by about 0.3 e at most, in perchlorates, where our DFT code's match a calculation with all the electrons."}, "notes": ["Sites are numbered by element in the order of the structure's list, and are given only where an element's atoms differ by 0.05 e or more.", "A Bader charge is not an oxidation state: in a salt it's usually smaller, and in an alloy it also counts how the atoms share the space.", "Our own script averages the atoms' charges, and gives any maximum of the density on a bond between two like atoms of a non-metal or metalloid to those atoms.", "The remaining notes are on the crystal's structure and ground state.", "The gap in r²SCAN is typically 20 to 30% too narrow, by our tests."], "values": {"mean_charges_e": {"Zn": 1.46, "P": 3.89, "O": -1.53}, "charges_of_unlike_sites_e": {"O1": -1.61, "O2": -1.5, "O3": -1.53, "O4": -1.51, "O5": -1.51, "O6": -1.53, "O7": -1.51, "O8": -1.62, "O9": -1.51, "O10": -1.52, "O11": -1.52}, "mean_basin_volumes_Å3": {"Zn": 9.5, "P": 2.7, "O": 13.9}}, "structure": {"cell": {"a": 19.649, "b": 8.263, "c": 9.131, "beta": 99.79}, "sites": [["Zn", "8f", 0.0143, 0.1873, 0.0399], ["Zn", "8f", 0.1632, 0.3184, 0.1617], ["Zn", "8f", 0.1842, 0.3117, 0.7104], ["P", "8f", 0.0658, 0.4794, 0.8614], ["P", "8f", 0.1027, 0.0083, 0.3198], ["P", "8f", 0.2385, 0.0199, 0.5374], ["O", "4e", 0, 0.5897, 0.25], ["O", "8f", 0.0405, 0.0062, 0.9], ["O", "8f", 0.0495, 0.3616, 0.4272], ["O", "8f", 0.0829, 0.3438, 0.9759], ["O", "8f", 0.0942, 0.152, 0.2127], ["O", "8f", 0.1199, 0.1445, 0.7466], ["O", "8f", 0.1233, 0.493, 0.7677], ["O", "8f", 0.1642, 0.0623, 0.4488], ["O", "8f", 0.2113, 0.4896, 0.5729], ["O", "8f", 0.2344, 0.1419, 0.1168], ["O", "8f", 0.2454, 0.3394, 0.3547]], "relaxed_in": "r²SCAN", "starting_structure": "a measured one from the Crystallography Open Database"}, "ground_state": {"method": "r²SCAN", "program": "our DFT code", "energy_above_hull_meV_per_atom": 0, "magnetic_order": "none"}, "run_times": {"this_property": ["Our DFT code, r²SCAN single point with Bader charges (66 atoms, 64 k-points): 62 s on 16 vCPUs (AMD EPYC)."]}}